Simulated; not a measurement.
{"formula": "Ca5Ge3O11", "space_group": "P-1", "property": "orbital make-up of the electronic states", "method": {"name": "r²SCAN, with Löwdin's projections of the states", "program": "our DFT code", "known_error": "In our tests on 61 crystals, our DFT code and VASP agreed within 0.05 eV on a centre and 1 point on a share nine times in ten, but another choice of orbitals often changes a share by 10 to 60% of itself, and typically moves a centre by 0.1 eV, or by 0.3 for an early metal's d and 0.7 for a metal's p."}, "notes": ["Our DFT code projects the states on free atoms' orbitals, made orthogonal by Löwdin's method, and our own script averages over energy, so counts and shares are approximate.", "A shell's centre is the mean energy of the middle 80% of its filled states, over all its element's atoms, and its marks are the means around their 10% and 90% points. Its count includes its share of the bonds, so a formally empty shell has one too.", "What a shell has below the lowest energy that is counted, as in the 2s bands of N, O and F, is left out, so its count can be short.", "Energies are from the valence-band top, and states are counted down to −12 eV, or −17 for Ge 4s. A shell may have gaps between its marks, so its centre is a mean and needn't be a level. Weight in a distant band can pull a mark far out, and the centre too.", "The shares of the highest filled and the lowest empty state are means over any states that are degenerate with them. Those within 0.3 eV can differ, since a flatter band nearby can outweigh that state.", "The empty d shell of Ca is projected on for the shares, and not for the counts.", "The d shell of Ca is wide enough to take in part of the neighbours' states, so its weight in the filled states can be too high.", "The remaining notes are on the crystal's structure and ground state.", "The gap in r²SCAN is typically 20 to 30% too narrow, by our tests."], "caution": "Some of these results are doubtful; see the notes after them.", "values": {"filled_shells": {"Ge 4s": {"electrons_per_atom": 0.5, "centre_eV": -6.39, "lower_mark_eV": -7.5, "upper_mark_eV": -5.4}, "Ge 4p": {"electrons_per_atom": 1.0, "centre_eV": -3.48, "lower_mark_eV": -4.6, "upper_mark_eV": -2.3}, "O 2p": {"electrons_per_atom": 5.2, "centre_eV": -1.85, "lower_mark_eV": -4.5, "upper_mark_eV": -0.5}}, "shares_within_0.3_eV_of_the_valence_band_top_percent": {"O 2p": 95, "Ca 3d": 3, "the rest": 2}, "shares_within_0.3_eV_of_the_conduction_band_bottom_percent": {"O 2p": 12, "Ge 4s": 12, "Ca 3d": 5, "Ge 4p": 2, "the rest": 69}, "shares_of_the_highest_filled_state_percent": {"O 2p": 96, "Ca 3d": 2, "the rest": 2}, "shares_of_the_lowest_empty_state_percent": {"Ge 4s": 11, "O 2p": 9, "Ca 3d": 4, "Ge 4p": 1, "the rest": 74}}, "structure": {"cell": {"a": 6.959, "b": 6.983, "c": 11.016, "alpha": 85.4, "beta": 84.54, "gamma": 77.55}, "sites": [["Ca", "2i", 0.0044, 0.0318, 0.2433], ["Ca", "2i", 0.0753, 0.4511, 0.7543], ["Ca", "2i", 0.289, 0.7013, 0.0043], ["Ca", "2i", 0.3177, 0.6741, 0.4934], ["Ca", "2i", 0.4589, 0.0941, 0.7673], ["Ge", "2i", 0.194, 0.1829, 0.4636], ["Ge", "2i", 0.2063, 0.2138, 0.0158], ["Ge", "2i", 0.4536, 0.4268, 0.2674], ["O", "2i", 0.0103, 0.6868, 0.8948], ["O", "2i", 0.025, 0.7119, 0.6053], ["O", "2i", 0.1322, 0.1525, 0.8766], ["O", "2i", 0.165, 0.1577, 0.6211], ["O", "2i", 0.2473, 0.578, 0.2114], ["O", "2i", 0.2833, 0.9664, 0.3876], ["O", "2i", 0.2934, 0.994, 0.1027], ["O", "2i", 0.3657, 0.3415, 0.4237], ["O", "2i", 0.3737, 0.3617, 0.9629], ["O", "2i", 0.3996, 0.778, 0.7956], ["O", "2i", 0.4089, 0.427, 0.6695]], "relaxed_in": "r²SCAN", "starting_structure": "a measured one from the Crystallography Open Database"}, "ground_state": {"method": "r²SCAN", "program": "our DFT code", "energy_above_hull_meV_per_atom": 10, "magnetic_order": "none"}, "notes_on_the_results": {"notes": ["The rest of the states lies in shells that aren't named, such as most elements' outer s, or in no orbital, as between the atoms. At the conduction-band bottom it is so large that the named shells are a poor description. Most metals' empty p shells aren't projected on, so their neighbours' counts and shares take in part of that weight."]}, "run_times": {"this_property": ["Our DFT code, r²SCAN single point with density of states, 2 runs (38 atoms, 48 k-points, 320-point k-mesh for the density of states): 2.2 to 3.6 min each on 16 vCPUs (AMD EPYC).", "Of these, the runs added for the analysis of the shells used 57 vCPU-minutes.", "Of these, the runs added for the analysis of the band edges used 35 vCPU-minutes."]}}